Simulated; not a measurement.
{"formula": "Ba2AuZn", "space_group": "P4/mmm", "property": "electric field gradients and quadrupole couplings", "method": {"name": "r²SCAN", "program": "dft", "known_error": "These runs use's own PAW data, which differ from the ground state's."}, "notes": ["The gradients are for atoms at rest. Vzz is the tensor's principal value of largest size. A coupling is the size of eQVzz/h, for the isotope's tabulated quadrupole moment Q (Stone, IAEA, INDC(NDS)-0833, 2021).", "Spin–orbit coupling is left out, which can move the gradients at and beside Au. In our tests it moved some heavy elements' by next to nothing, and Bi's in Bi₂Se₃ by over half."], "caution": "Some of these results are doubtful; see the notes after them.", "structure": {"cell": {"a": 4.035, "c": 8.056}, "sites": [["Ba", "2g", 0, 0, 0.2439], ["Au", "1c", 0.5, 0.5, 0], ["Zn", "1d", 0.5, 0.5, 0.5]], "relaxed_in": "r²SCAN", "starting_structure": "a calculated one from the Alexandria database"}, "values": {"sites": {"Ba": {"Vzz_1e21_V_per_m2": 0.63, "asymmetry": 0.0, "isotope": "137Ba", "quadrupole_coupling_size_MHz": 3.61, "highest_NQR_line_MHz": 1.8}, "Au": {"Vzz_1e21_V_per_m2": -9.53, "asymmetry": 0.0, "Vzz_axis": "along c", "isotope": "197Au", "quadrupole_coupling_size_MHz": 126, "highest_NQR_line_MHz": 63.0}, "Zn": {"Vzz_1e21_V_per_m2": 1.72, "asymmetry": 0.0, "isotope": "67Zn", "quadrupole_coupling_size_MHz": 5.08, "highest_NQR_line_MHz": 1.52}}}, "ground_state": {"method": "r²SCAN", "program": "dft", "energy_above_hull_meV_per_atom": 50, "magnetic_order": "none"}, "notes_on_the_results": {"notes": ["By Löwdin's projections in the DFT code, Au's d orbitals hold 9.73 electrons, and dxy + dx²−y² − (dxz + dyz)/2 − dz² is 0.00, with z along the axis of Vzz. These counts move charge from anions to cations, so they compare only between sites with like neighbours, and to about 0.03 electron. A positive imbalance makes Vzz more positive, but uneven p orbitals, which aren't counted, often outweigh it.", "The gradient at Au is less sure than the known error says. Those of linear gold(I) were 11 to 38% too small, and those of square-planar gold(III) up to 1.9 mm/s off, most of all where the measured one is near zero.", "At Ba and Zn, a coarser mesh of k-points may change the gradient by up to a quarter, or by 0.04 × 10²¹ V/m² where it is small.", "The remaining notes are on the crystal's structure and ground state.", "Another structure of this formula, one from Alexandria in space group R3m, lies 44 meV per atom below the crystal."]}, "run_times": {"this_property": ["r²SCAN single point with electric field gradients (4 atoms, 7,938 k-points): 1.8 min on 4 vCPUs (Intel Xeon).", "r²SCAN single point with electric field gradients on a coarser k-mesh as a check (4 atoms, 2,800 k-points): 31 s on 4 vCPUs (Intel Xeon).", "r²SCAN single point (4 atoms, 1,620 k-points): 46 s on 4 vCPUs (Intel Xeon).", "Together these used 12 vCPU-minutes."]}}